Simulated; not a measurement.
{"formula": "AlNbO4", "space_group": "P2/c", "property": "Seebeck coefficient against doping and temperature", "of": {"carriers": "electrons"}, "method": {"name": "Boltzmann equation at a constant relaxation time, on HSE06's bands with spin–orbit coupling, as our own script fitted them to its levels and r²SCAN's", "program": "The DFT code and BoltzTraP2 26.3.1", "known_error": "In our only tests with gaps over 1 eV in r²SCAN, on three oxides and TiCoSb, whose gaps reach 2.2 eV, it fell short of all 14 measured coefficients, typically by a third."}, "notes": ["BoltzTraP2 interpolated the bands from 405 k-points that symmetry leaves distinct, and misses further points near the edges by about 2 meV.", "Each mass is that of one parabolic band with as many electrons and the same conductivity or Seebeck coefficient.", "The values without an axis are for grains of all orientations side by side. In so low a symmetry the axes are the conductivity's principal ones, which are found anew at each doping and temperature.", "While one sign of carrier conducts, the coefficient depends on how the relaxation time changes with energy, and not on its length. The second set of values has scattering in proportion to the density of states, which in doped crystals missed measurements by more, nearly always falling short, and sometimes had the wrong sign.", "Doping only moves the Fermi level in the static crystal's bands, which is crude at 10²¹ per cm³. Phonon drag and polarons are left out, and whether the crystal can be so doped or so heated isn't calculated.", "The remaining notes are on the crystal's structure and ground state.", "In a wide-gap oxide of Ti, V, Nb, Ta, Mo or W, the gap in r²SCAN is typically 0 to 15% below the measured edge of absorption, by our tests."], "values": {"net_doping_per_cm3": [1e+18, 1e+19, 1e+20, 1e+21], "seebeck_coefficient_microvolt_per_K": {"300 K": [-600, -403, -216, -93], "600 K": [-725, -527, -333, -165], "900 K": [-792, -593, -396, -210]}, "seebeck_coefficient_with_scattering_by_density_of_states_microvolt_per_K": {"300 K": [-535, -338, -152, -22], "600 K": [-635, -437, -242, -72], "900 K": [-701, -503, -306, -121]}, "seebeck_coefficient_by_axis_microvolt_per_K": {"best conducting": {"300 K": [-598, -401, -215, -95], "600 K": [-724, -526, -332, -163], "900 K": [-788, -589, -392, -205]}, "second": {"300 K": [-605, -408, -219, -89], "600 K": [-724, -526, -332, -164], "900 K": [-795, -597, -400, -215]}, "third": {"300 K": [-600, -402, -214, -94], "600 K": [-728, -530, -336, -172], "900 K": [-797, -599, -402, -216]}}, "conductivity_over_relaxation_time_1e18_per_ohm_m_s": {"300 K": [0.018, 0.18, 1.7, 14], "600 K": [0.014, 0.14, 1.4, 12], "900 K": [0.01, 0.1, 1.0, 9.2]}, "conductivity_over_relaxation_time_by_axis_1e18_per_ohm_m_s": {"best conducting": {"300 K": [0.029, 0.29, 2.7, 22], "600 K": [0.022, 0.22, 2.1, 18], "900 K": [0.016, 0.16, 1.6, 14]}, "second": {"300 K": [0.014, 0.14, 1.3, 11], "600 K": [0.011, 0.11, 1.0, 8.9], "900 K": [0.008, 0.08, 0.79, 7.1]}, "third": {"300 K": [0.012, 0.12, 1.1, 9.2], "600 K": [0.0093, 0.092, 0.91, 7.9], "900 K": [0.0071, 0.07, 0.7, 6.3]}}, "fermi_level_above_the_conduction_band_bottom_eV": {"300 K": [-0.12, -0.06, 0.01, 0.12], "600 K": [-0.3, -0.18, -0.06, 0.08], "900 K": [-0.52, -0.35, -0.17, 0.03]}, "conductivity_mass_in_electron_masses": {"300 K": [1.5, 1.6, 1.6, 2.0], "600 K": [2.0, 2.0, 2.1, 2.4], "900 K": [2.7, 2.7, 2.8, 3.1]}, "seebeck_mass_in_electron_masses": {"300 K": [2.3, 2.3, 2.4, 3.3], "600 K": [3.0, 3.0, 3.1, 3.5], "900 K": [3.4, 3.4, 3.4, 3.5]}, "highest_power_factor_over_relaxation_time_1e10_W_per_m_K2_s": {"300 K": 12, "600 K": 32, "900 K": 40}, "doping_at_that_power_factor_per_cm3": {"300 K": 1e+21, "600 K": 1e+21, "900 K": 1e+21}, "seebeck_coefficient_at_that_power_factor_microvolt_per_K": {"300 K": -93, "600 K": -165, "900 K": -210}, "with_a_coefficient_of_at_least_100_microvolt_per_K": {"highest_power_factor_over_relaxation_time_1e10_W_per_m_K2_s": {"300 K": 12}, "doping_at_that_power_factor_per_cm3": {"300 K": 8e+20}, "seebeck_coefficient_at_that_power_factor_microvolt_per_K": {"300 K": -101}}, "gap_of_these_bands_eV": 4.75}, "structure": {"cell": {"a": 4.542, "b": 5.45, "c": 4.867, "beta": 91.88}, "sites": [["Al", "2e", 0, 0.1572, 0.25], ["Nb", "2f", 0.5, 0.6894, 0.25], ["O", "4g", 0.2227, 0.11, 0.9299], ["O", "4g", 0.2665, 0.3817, 0.4137]], "relaxed_in": "r²SCAN", "starting_structure": "a calculated one from the Alexandria database"}, "ground_state": {"method": "r²SCAN", "program": "dft", "energy_above_hull_meV_per_atom": 15, "magnetic_order": "none"}, "notes_on_the_results": {"notes": ["The bands are r²SCAN's, corrected by a fit to HSE06's own levels at 84 k-points. Near the edges the fit misses a point that is left out of it by about 8 meV, on average.", "The bands have a gap of 4.75 eV, against a gap of 3.71 eV in r²SCAN with spin–orbit coupling.", "Within 0.3 eV of their bottom, the conduction bands have minima at a point near k = (0.08, 0, −0.46) (2 valleys), at Γ (one valley, 0.15 eV higher) and at the zone-boundary point k = (0, 0.5, 0) (one valley, 0.19 eV higher). Here k is in the reciprocal axes of the conventional cell. Valleys with a barrier of under 15 meV between them count as one.", "The highest power factor is sought among the dopings of 10¹⁷ to 10²¹ per cm³ that give the coefficient the carriers' own sign, and leave the Fermi level within 0.5 eV of the gap. At 300, 600 and 900 K it is still rising at one of those limits. At 300 K its coefficient is under 100 μV/K in size, so the carriers' own conduction of heat would leave a poor thermoelectric.", "The remaining notes are on the crystal's structure and ground state.", "The crystal lies 15 meV per atom above another structure of this formula, one from the Materials Project in space group C2/m."]}, "run_times": {"this_property": ["r²SCAN+SOC single point with band energies, 7 runs (12 atoms, 90 k-points): from 11 s (bands at 26 k-points) to 27 s (bands at 152 k-points) on 16 vCPUs (Intel Xeon), summing to 2.1 min.", "Gaussian-process model of a hybrid's correction to the bands, 4 runs: 2 to 4 s each on 4 vCPUs, summing to 12 s.", "HSE06+SOC single point with band energies, 3 runs (12 atoms, 32 k-points, light settings): from 68 s (bands at 20 k-points) to 2.8 min (bands at 28 k-points) on 16 vCPUs (Intel Xeon), summing to 5.2 min.", "BoltzTraP2, band interpolation and Boltzmann transport (12 atoms, 13 bands, 405 irreducible k-points): 10 s on 4 vCPUs (AMD EPYC).", "BoltzTraP2, band interpolation and search for valleys (12 atoms, 13 bands, 405 irreducible k-points): 4 s on 4 vCPUs (AMD EPYC).", "Together these used 2.0 vCPU-hours."]}}